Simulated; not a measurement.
{"material": "amorphous SiO₂/largely crystalline HfO₂ with an oxide layer of 50% Al and 50% Dy, at 3.6×10¹⁴ cations/cm²", "family": "thinner and thicker dipole layers between amorphous silica and largely crystalline hafnia", "design": {"dopant": "Al", "codopant": "Dy", "share": 50, "cations": 4}, "added_cations_1e14_per_cm2": {"Al": 1.81, "Dy": 1.81}, "method": "Learned potentials made this structure. NEP89 quenched the two films, and PET-MAD relaxed them, and then, with every mass set to 25 u, melted the middle of the stack at 5000 K, held it at 3200 K for 4.5 ps, cooled it to 1400 K in 9 ps and then to 100 K, and relaxed it. r²SCAN in our DFT code at 500 eV (PAW, Γ point, dipole correction) then relaxed it for up to 12 steps, towards 0.12 eV/Å. Atoms tagged 0 stayed where the potentials put them, and those tagged 2 moved as one body. The undoped stacks' and crystalline oxides' values were calculated beforehand in our DFT code, with the same PAW files. A threshold shift is the vacuum step of a blank, which is the same stack with a layer of HfO₂, less this stack's. The learned potential is poor for open 4f shells, so it melted Y in place of Dy, and only the DFT relaxation tells the two apart. There Dy is trivalent, with its 4f electrons held in the core, so their levels are left out of the gap. The blank's layer has as many cations as this one. What HSE06 adds to the blank is taken from a blank with eight. No cell was tested for whether bonds still join the silica to the hafnia.", "check_against_measurements": "At this dose the method failed its check. With La, Al and Y, mean shifts from the blank were 0.165 V off, where predicting no shift gives 0.166, though the three came out in the measured order. From the stack with no layer, which wasn't the check's zero, they were 0.05 V off. The measured values were interpolated or scaled from other doses, and the other elements and quantities are unchecked at this one. Measured with Al alone, in other stacks: +40 mV for each 10¹⁴/cm² (Suarez-Segovia et al., IEEE Electron Device Letters), and +0.12 V for 0.56 nm of its oxide (Zheng et al., IEEE Transactions on Electron Devices, 2022). Measured with Dy alone, in other stacks: about −0.25 V from a 1 nm cap, of which an unknown share reached the interface (Van Elshocht et al., Journal of Vacuum Science and Technology B 27, 209, 2009).", "limits": "There is no silicon channel, gate metal or fixed charge, and the layer was put at the interface by hand. The potentials have no explicit long-range electrostatics. PET-MAD's energies favour large dipoles more than r²SCAN's do, so it probably exaggerates differences between layers. The slab's free faces can set its gap. The melt's height is fixed by an assumed volume for each oxide, which the added thickness mostly repeats.", "note": "This is one small glass. Its step scatters from glass to glass by 0.6 to 1.2 V, depending on the layer, so only the mean of many is a prediction. A state's shares are as our DFT code divides it among the atoms, and another division would give other shares.", "caution": "Some of these results are doubtful; see the notes after them.", "zero_of_the_shifts": "The blank only adds HfO₂ to HfO₂, which should shift nothing, yet its vacuum step lies 0.21 ± 0.05 V from that of the stack with no layer, for an unknown cause. So the zero of these shifts is unsure by about that much, and those from the blank were mostly more negative than the measured ones. This layer's mean shift is negative from the blank and positive from the stack with no layer, so the calculation doesn't show which way it moves a threshold.", "threshold_shift_of_all_cells_V": {"mean": -0.112, "standard_error": 0.088, "cells": 124, "mean_from_the_stack_with_no_layer": 0.103}, "r2SCAN": {"vacuum_step_hafnia_less_silica_eV": -2.205, "slab_gap_eV": 3.866, "highest_filled_state_shares": {"Si": 0.02, "O": 0.95, "Hf": 0.01, "Al": 0.0, "Dy": 0.01}, "lowest_empty_state_shares": {"Si": 0.0, "O": 0.38, "Hf": 0.62, "Al": 0.0, "Dy": 0.0}, "threshold_shift_V": 0.512, "largest_force_left_eV_per_angstrom": 0.07, "dopants": {"Al": {"effective_coordination_number": 3.76, "oxygen_bond_angstrom": 1.745, "share_of_its_oxygens_on_Si": 0.88, "share_of_its_oxygens_on_Hf": 0.38}, "Dy": {"effective_coordination_number": 5.2, "oxygen_bond_angstrom": 2.251, "share_of_its_oxygens_on_Si": 0.75, "share_of_its_oxygens_on_Hf": 0.5}}, "Si_O_Si_bridges": 38, "oxygens_on_one_Si": 22, "O_O_bonds": 0}, "structure_from_the_learned_potentials": {"cell_angstrom": [10.5, 10.5, 28.0], "elements": "Si Si O O O Si O Si Si O O Si O O Si O O O O O O Si O O Si Si Si Si O O O Si O O O O Si O Si O O O O O Si O O O Si O O Si O Si O O Si O O O Si O Si O O O O O Si O Si O Hf O Hf O O O O O O O O O Hf Hf Hf Hf O O O O O O O Hf Hf Hf O O O O O Hf Hf O O O O Hf O Hf O O O Hf O Hf Hf O Hf O O Hf O O O O Hf Hf Hf O Hf O O O O O Hf O Hf O O O Al O O Dy O O Al O O Dy", "tags": "1101001110111000010010110100001001100010000000110111110001011111001110111111111111212121212221121122212222212222121221221212122121211121211112221111111111", "positions_angstrom": [[1.988, 2.502, 12.957], [5.648, 7.47, 9.666], [6.332, 1.3, 5.368], [9.527, 5.191, 18.326], [5.314, 8.679, 8.575], [4.929, 1.329, 6.222], [3.9, 9.857, 12.613], [7.878, 3.692, 10.686], [0.656, 1.498, 15.307], [9.841, 3.925, 7.095], [3.884, 6.353, 14.193], [8.486, 9.814, 13.421], [0.932, 3.043, 11.768], [1.359, 10.039, 5.615], [8.41, 9.022, 7.562], [3.289, 8.158, 5.795], [5.456, 6.79, 6.591], [7.994, 5.049, 11.582], [3.045, 9.826, 7.808], [9.927, 9.384, 7.133], [4.396, 6.569, 10.185], [8.284, 3.799, 7.557], [5.431, 1.312, 12.463], [0.01, 2.726, 14.096], [10.483, 0.13, 6.26], [9.399, 5.883, 11.594], [7.74, 1.018, 6.142], [6.879, 6.454, 7.286], [4.402, 2.863, 6.302], [0.426, 1.409, 7.13], [3.036, 1.802, 11.909], [3.821, 6.833, 6.574], [3.861, 0.31, 5.531], [5.208, 3.885, 13.285], [2.387, 3.908, 13.707], [8.003, 7.577, 6.957], [0.567, 2.962, 7.521], [3.082, 6.84, 8.052], [4.126, 0.604, 11.661], [7.867, 2.301, 7.129], [8.279, 9.181, 9.154], [9.19, 0.723, 5.389], [6.716, 6.516, 8.905], [3.444, 5.372, 5.948], [4.472, 10.071, 8.581], [1.948, 3.514, 6.947], [7.648, 2.434, 16.992], [4.278, 0.169, 10.098], [2.856, 9.693, 6.177], [10.016, 5.909, 13.065], [6.384, 3.166, 11.017], [3.356, 5.722, 9.252], [6.512, 8.107, 10.858], [8.729, 3.848, 17.537], [8.104, 3.951, 9.148], [0.556, 2.949, 9.139], [3.469, 4.04, 6.897], [1.898, 1.304, 14.174], [7.447, 10.14, 6.924], [7.552, 10.33, 16.696], [4.047, 7.573, 15.169], [1.145, 2.477, 16.587], [0.929, 3.951, 10.373], [8.954, 2.587, 11.113], [3.98, 4.497, 8.402], [5.157, 0.792, 7.755], [2.246, 4.936, 10.141], [8.388, 9.397, 11.891], [6.106, 2.81, 12.568], [7.414, 4.981, 6.861], [8.092, 8.474, 10.626], [9.13, 7.27, 10.802], [7.904, 6.516, 18.512], [7.584, 2.69, 13.404], [7.749, 1.014, 18.503], [9.252, 4.053, 16.036], [0.554, 8.009, 16.956], [9.287, 0.707, 13.327], [1.332, 5.325, 16.63], [9.622, 0.986, 15.784], [7.241, 4.687, 17.728], [9.313, 2.678, 18.743], [2.402, 9.447, 22.623], [5.922, 7.447, 18.744], [2.4, 2.763, 21.098], [2.618, 3.866, 17.38], [5.899, 8.012, 21.104], [9.553, 9.386, 16.488], [4.15, 6.608, 20.618], [5.938, 2.286, 18.904], [9.402, 9.443, 22.628], [7.65, 9.13, 20.811], [2.399, 1.386, 22.57], [9.49, 7.627, 19.066], [1.073, 10.5, 16.379], [4.152, 0.097, 22.195], [2.382, 9.038, 17.072], [7.715, 1.483, 15.073], [2.4, 6.637, 22.573], [0.65, 9.13, 20.808], [0.653, 6.609, 20.617], [9.57, 0.029, 18.386], [0.65, 3.88, 20.805], [5.9, 2.763, 21.098], [7.651, 0.096, 22.196], [2.398, 4.195, 22.624], [7.649, 6.61, 20.617], [2.972, 8.797, 15.074], [4.149, 1.359, 20.614], [7.651, 5.346, 22.197], [0.653, 1.358, 20.612], [9.401, 2.762, 21.098], [2.295, 5.286, 18.882], [5.902, 4.191, 22.627], [6.136, 10.215, 18.783], [4.15, 5.347, 22.199], [7.652, 1.358, 20.613], [6.178, 8.869, 17.15], [0.651, 5.346, 22.196], [9.401, 6.633, 22.571], [0.777, 1.251, 18.349], [4.151, 3.881, 20.81], [4.574, 4.591, 18.174], [9.401, 8.012, 21.102], [4.34, 9.902, 17.036], [4.154, 9.133, 20.806], [9.4, 1.382, 22.566], [10.313, 5.076, 10.529], [2.402, 8.013, 21.101], [4.328, 0.769, 18.616], [0.651, 0.097, 22.194], [7.955, 7.822, 16.988], [4.0, 6.382, 18.607], [2.358, 0.009, 18.609], [5.9, 9.441, 22.632], [5.512, 8.343, 15.228], [9.401, 4.193, 22.625], [2.409, 7.832, 18.879], [5.63, 3.258, 16.997], [7.052, 10.313, 14.074], [0.678, 6.451, 18.362], [5.902, 1.381, 22.565], [7.651, 3.881, 20.808], [5.898, 6.632, 22.573], [9.376, 2.316, 12.731], [4.094, 4.149, 15.854], [5.777, 1.807, 15.425], [4.726, 10.427, 14.462], [3.942, 2.123, 17.284], [2.129, 2.65, 19.003], [3.951, 4.616, 14.178], [3.83, 7.216, 16.783], [9.216, 8.93, 14.571], [0.284, 4.84, 14.753]]}, "structure_after_r2SCAN": {"cell_angstrom": [10.5, 10.5, 28.0], "elements": "Si Si O O O Si O Si Si O O Si O O Si O O O O O O Si O O Si Si Si Si O O O Si O O O O Si O Si O O O O O Si O O O Si O O Si O Si O O Si O O O Si O Si O O O O O Si O Si O Hf O Hf O O O O O O O O O Hf Hf Hf Hf O O O O O O O Hf Hf Hf O O O O O Hf Hf O O O O Hf O Hf O O O Hf O Hf Hf O Hf O O Hf O O O O Hf Hf Hf O Hf O O O O O Hf O Hf O O O Al O O Dy O O Al O O Dy", "tags": "1101001110111000010010110100001001100010000000110111110001011111001110111111111111212121212221121122212222212222121221221212122121211121211112221111111111", "positions_angstrom": [[2.052, 2.58, 12.85], [5.652, 7.472, 9.666], [6.332, 1.3, 5.368], [9.535, 5.301, 18.341], [5.314, 8.679, 8.575], [4.929, 1.329, 6.222], [3.868, 9.952, 12.612], [7.856, 3.73, 10.678], [0.589, 1.642, 15.233], [9.841, 3.925, 7.095], [3.87, 6.444, 14.105], [8.498, 9.88, 13.388], [0.895, 3.065, 11.765], [1.359, 10.039, 5.615], [8.41, 9.022, 7.562], [3.289, 8.158, 5.795], [5.456, 6.79, 6.591], [7.985, 5.088, 11.568], [3.045, 9.826, 7.808], [9.927, 9.384, 7.133], [4.402, 6.565, 10.183], [8.284, 3.799, 7.557], [5.446, 1.355, 12.442], [-0.187, 2.852, 14.174], [10.483, 0.13, 6.26], [9.387, 5.921, 11.569], [7.74, 1.018, 6.142], [6.879, 6.454, 7.286], [4.402, 2.863, 6.302], [0.426, 1.409, 7.13], [3.091, 1.904, 11.811], [3.821, 6.833, 6.574], [3.861, 0.31, 5.531], [5.162, 3.942, 13.223], [2.376, 3.975, 13.641], [8.003, 7.577, 6.957], [0.567, 2.962, 7.521], [3.082, 6.84, 8.052], [4.146, 0.657, 11.629], [7.867, 2.301, 7.129], [8.279, 9.181, 9.154], [9.19, 0.723, 5.389], [6.716, 6.516, 8.905], [3.444, 5.372, 5.948], [4.472, 10.071, 8.581], [1.948, 3.514, 6.947], [7.677, 2.568, 16.921], [4.295, 0.179, 10.09], [2.856, 9.693, 6.177], [10.014, 5.975, 13.029], [6.354, 3.22, 10.982], [3.358, 5.725, 9.248], [6.506, 8.116, 10.866], [8.728, 3.978, 17.521], [8.104, 3.951, 9.148], [0.556, 2.949, 9.139], [3.469, 4.04, 6.897], [1.765, 1.437, 14.041], [7.447, 10.14, 6.924], [7.55, 10.446, 16.65], [4.046, 7.656, 15.095], [1.143, 2.595, 16.507], [0.91, 3.976, 10.35], [8.929, 2.626, 11.106], [3.98, 4.497, 8.402], [5.157, 0.792, 7.755], [2.242, 4.937, 10.139], [8.383, 9.458, 11.866], [6.084, 2.871, 12.532], [7.414, 4.981, 6.861], [8.079, 8.501, 10.622], [9.124, 7.307, 10.79], [7.92, 6.63, 18.455], [7.548, 2.766, 13.366], [7.756, 1.124, 18.429], [9.225, 4.304, 16.038], [0.576, 8.109, 16.894], [9.28, 0.785, 13.31], [1.34, 5.432, 16.593], [9.613, 1.062, 15.787], [7.238, 4.791, 17.743], [9.307, 2.793, 18.693], [2.422, 9.544, 22.55], [5.928, 7.559, 18.674], [2.42, 2.859, 21.024], [2.632, 3.978, 17.331], [5.919, 8.108, 21.03], [9.56, 9.467, 16.462], [4.17, 6.705, 20.544], [5.954, 2.383, 18.824], [9.421, 9.54, 22.555], [7.669, 9.227, 20.737], [2.419, 1.483, 22.497], [9.509, 7.75, 18.99], [1.098, 10.616, 16.31], [4.172, 0.194, 22.122], [2.389, 9.14, 16.981], [7.734, 1.572, 15.027], [2.42, 6.734, 22.5], [0.67, 9.227, 20.734], [0.673, 6.706, 20.543], [9.585, 0.144, 18.338], [0.67, 3.977, 20.732], [5.92, 2.86, 21.024], [7.671, 0.193, 22.123], [2.418, 4.292, 22.551], [7.668, 6.707, 20.544], [2.995, 8.901, 15.005], [4.169, 1.456, 20.54], [7.67, 5.443, 22.123], [0.672, 1.455, 20.539], [9.42, 2.859, 21.024], [2.318, 5.388, 18.837], [5.921, 4.288, 22.553], [6.144, 10.313, 18.733], [4.17, 5.443, 22.125], [7.671, 1.455, 20.54], [6.193, 8.976, 17.093], [0.671, 5.443, 22.122], [9.42, 6.73, 22.497], [0.803, 1.338, 18.26], [4.17, 3.978, 20.736], [4.578, 4.699, 18.102], [9.42, 8.109, 21.028], [4.36, 10.015, 16.954], [4.173, 9.23, 20.733], [9.42, 1.479, 22.493], [10.3, 5.102, 10.51], [2.421, 8.11, 21.027], [4.334, 0.866, 18.54], [0.671, 0.194, 22.12], [7.966, 7.937, 16.933], [4.015, 6.492, 18.532], [2.376, 0.103, 18.537], [5.92, 9.537, 22.558], [5.519, 8.405, 15.181], [9.421, 4.29, 22.551], [2.434, 7.933, 18.81], [5.638, 3.37, 16.93], [7.066, 10.379, 14.046], [0.7, 6.549, 18.298], [5.921, 1.478, 22.492], [7.671, 3.978, 20.734], [5.917, 6.729, 22.499], [9.375, 2.395, 12.711], [4.103, 4.258, 15.786], [5.792, 1.894, 15.382], [4.788, 10.495, 14.429], [3.955, 2.232, 17.223], [2.139, 2.743, 18.93], [3.928, 4.706, 14.114], [3.8, 7.297, 16.7], [9.24, 9.022, 14.548], [0.266, 4.94, 14.724]]}, "notes_on_the_results": {"known_limit": "Where our DFT code holds a lanthanide's 4f shell in the core, it uses pslibrary's PAW files with an added f projector. That projector was set by agreement with VASP, so a repeat in VASP isn't wholly independent. "}, "run_times": ["melt and quench of 2 cells with the learned potential PET-MAD, 64 runs (154 atoms): 1,965 to 4,939 s each on 4 vCPUs (AMD EPYC, Intel Xeon).", "r²SCAN relaxation in our DFT code, 126 runs (154 atoms): 100 to 594 s each on 16 vCPUs (AMD EPYC, Intel Xeon).", "HSE06 single point in our DFT code, 4 runs (154 atoms): 413 to 609 s each on 16 vCPUs (AMD EPYC)."]}